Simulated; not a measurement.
{"formula": "NiSiAsO", "space_group": "P4/nmm", "property": "relaxed structure and formation energy", "method": {"name": "r²SCAN", "program": "dft", "known_error": "On layered and molecular crystals in our tests, it missed measured formation enthalpies by 0.09 eV per atom on average, and without dispersion forces made volumes 4% too large. Its competing phases and elements may have used any of our builds. Put on one zero, their energies agreed within 0.13 meV per atom in nine of ten, but about one magnetic run in fifty ended in another state."}, "notes": ["A learned potential took the relaxation's first steps, and DFT finished it. No distortion of lower symmetry was looked for, except any that an order of spins or orbitals brings, so the crystal may be unstable against one.", "The hull is built from a list of measured and predicted phases of these elements, in the same method. Most of those were relaxed by a learned potential and then loosely by DFT, which in a few left the potential's cell as it was.", "In our tests the cohesive energies of 22 transition metals missed by 0.4 eV per atom on average, and a compound carries its elements' errors in proportion.", "The states at the Fermi level are averaged over about 0.1 eV.", "Our list of phases has no other structure of this formula, so none was compared."], "structure": {"origin_choice": 2, "cell": {"a": 3.392, "c": 9.514}, "sites": [["Ni", "2a", 0.75, 0.25, 0], ["Si", "2c", 0.25, 0.25, 0.3964], ["As", "2c", 0.25, 0.25, 0.8298], ["O", "2b", 0.75, 0.25, 0.5]], "relaxed_in": "r²SCAN", "before_relaxation": {"source": "a calculated one from the Open Quantum Materials Database", "space_group": "P4/nmm", "origin_choice": 2, "cell": {"a": 3.359, "c": 9.208}, "sites": [["Ni", "2a", 0.75, 0.25, 0], ["Si", "2c", 0.25, 0.25, 0.3902], ["As", "2c", 0.25, 0.25, 0.8236], ["O", "2b", 0.75, 0.25, 0.5]]}}, "values": {"formation_energy_eV_per_atom": -0.575, "energy_above_hull_meV_per_atom": 782, "cohesive_energy_eV_per_atom": 4.33, "band_gap_eV": 0.0, "states_at_fermi_level_per_eV_per_atom": 0.49, "unenhanced_sommerfeld_coefficient_mJ_per_K2_per_mol_of_atoms": 1.17, "density_g_per_cm3": 5.39, "volume_Å3_per_atom": 13.68, "magnetic_order": "none", "dimensions_of_bonding": 2, "is_polar": false, "nearest_neighbours_Å": {"Si–O": 1.96, "Ni–As": 2.34}, "neighbours": {"Ni": "4 As at 2.34 Å and 4 Ni at 2.40 Å [NiAs₄ tetrahedron, angles 93 to 118°]", "Si": "4 O at 1.96 Å [SiO₄, all to one side, with angles of 75 and 120°]", "As": "4 Ni at 2.34 Å", "O": "4 Si at 1.96 Å"}, "shortest_distances_of_other_pairs_Å": {"Si–Si": 3.1}, "lowest_mixture_of_other_formulas": [{"formula": "NiAs2", "space_group": "Pnnm", "share_of_atoms": 0.375, "formation_energy_eV_per_atom": -0.28, "structure_is_from": "the Materials Project"}, {"formula": "SiO2", "space_group": "P3_221", "share_of_atoms": 0.375, "formation_energy_eV_per_atom": -3.021, "structure_is_from": "the Materials Project"}, {"formula": "NiSi", "space_group": "Pnma", "share_of_atoms": 0.25, "formation_energy_eV_per_atom": -0.475, "structure_is_from": "the Materials Project"}], "energy_above_that_mixture_meV_per_atom": 782}, "notes_on_the_results": {"notes": ["Through its 4 As, Ni shares edges with 4 Ni, and corners with 4 Ni (Ni–As–Ni 93°). Through its 4 O, Si shares edges with 4 Si, and corners with 4 Si (Si–O–Si 120°).", "The strongest bonds, judged by their lengths, form layers, and the shortest contact between those is Si–As at 3.22 Å. The longer bonds between the layers would make it count as three-dimensional if all were about 0.1 Å shorter, so calling it layered says little about how firmly the layers hold.", "The formation energy is relative to ferromagnetic fcc Ni, diamond Si, black As (not its usual form) and O₂ molecules.", "No lower state came from starting with parallel or opposed spins."]}, "run_times": {"relaxation_and_ground_state": ["The learned potential PET-OMat, first guess at the structure, which DFT may not use (8 atoms): 9 s on 4 vCPUs (AMD EPYC).", "r²SCAN single point, 8 runs: from 7 s (8 atoms, 384 k-points, light settings) to 25 s (16 atoms, 196 k-points, spin-polarised, light settings) on 4 vCPUs (AMD EPYC), summing to 2.0 min.", "r²SCAN single point, 2 runs (16 atoms, 192 k-points, spin-polarised, light settings): 9 to 11 s each on 16 vCPUs (AMD EPYC).", "r²SCAN relaxation (8 atoms, 384 k-points, 8 steps): 24 s on 4 vCPUs (AMD EPYC).", "r²SCAN relaxation (8 atoms, 864 k-points, 4 steps): 9 s on 16 vCPUs (AMD EPYC).", "r²SCAN single point with band energies (8 atoms, 384 k-points, bands at 205 k-points): 15 s on 4 vCPUs (AMD EPYC).", "Together these used 19 vCPU-minutes."]}}